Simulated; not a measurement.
{"molecule": "ZrF4(PH3)", "what": "The cross section and rate for the ionisation of tetrafluoro(phosphine)zirconium by electrons, with its polarisability, in the gas", "formula": "H3F4PZr", "ligands": {"PH3": "phosphine"}, "about": "Each species is calculated as one molecule in vacuum, in its lowest form found. Molecules are chosen to fill series, and some have never been made.", "series": ["The ions of MF4(PH3), in the gas", "The ions of Zr(PH3)X4, in the gas", "The ions of ZrF4L (L neutral), in the gas"], "method": {"structure": "The lowest form found of the neutral, a singlet, from starts that the learned potential OrbMol-v2 proposed. It was relaxed in ωB97X-D3(BJ), in PySCF.", "cross_section": "The binary-encounter-Bethe (BEB) model of Kim and Rudd (Phys. Rev. A 50, 3954), a formula with no fitted constant, on the binding and kinetic energies of Hartree–Fock orbitals from PySCF 2.15.1. Those are in def2-TZVP. The level with the largest share (93%) of the orbital that ωB97X-D3(BJ)'s ion lacks is moved to ωB97M-V's vertical ionisation energy, as is any that lies above that, and the others keep Hartree–Fock's energies, which are often too deep. The rates depend strongly on those levels, so they're rougher than the peak. It's the total over all the ions that a collision gives, but leaves out excitation followed by autoionisation. Orbitals of like energies are listed together. Atoms beyond Ne have that basis uncontracted, and SBKJC core potentials, after Huo and Kim (Chem. Phys. Lett. 319, 576). Ionisation from those cores is left out.", "on_G₀W₀'s_levels": "The same sum, on ωB97X-D3(BJ)'s orbitals in that basis, with their binding energies from PySCF's G₀W₀ (density-fitted, by analytic continuation), and with no level moved. Each estimates a band of the photoelectron spectrum, without spin–orbit coupling, though beyond about 20 eV a real band often breaks up into satellites. Levels that DFT puts deeper than 40 eV only keep DFT's energies, and are marked so. A level's make-up is Löwdin's, in the free atoms' orbitals.", "dipole_and_polarisability": "ωB97M-V without its VV10 term, in PySCF, with all electrons in x2c-TZVPPall and diffuse functions. The polarisability is the electronic part alone, from the dipole in small static fields."}, "checks_against_measurements": ["On 1 measured peak cross section of a transition metal's compound, BEB on Hartree–Fock's levels is off by 0.30 Å² (2.0%), but that is too few to judge. BEB on G₀W₀'s levels is off by 9.7%.", "The rates, and the cross sections away from the peak, aren't checked.", "On 23 measured first photoelectron bands of transition metals' compounds (mostly closed shells), G₀W₀ is off by a mean of 0.25 eV (2.6%) and at most 0.7 eV, which passes the limit of 5% that was set beforehand. Their deeper levels aren't checked.", "On 16 measured polarisabilities (of hydrides, halides, three metallocenes and OsO4), ωB97M-V is off by a mean of 0.31 Å³ (3.6%), which passes the limit of 6% that was set beforehand, as do its trends. It had no case like this one, so this counts as unchecked."], "vertical_ionisation_energy_eV": {"ωB97M-V": 11.64, "PBE0-D3(BJ)": 11.41, "r²SCAN-D4": 11.14, "B2GP-PLYP-D3(BJ)": 11.58, "CCSD(T)": 11.72}, "Hartree–Fock_orbitals_[binding_eV,kinetic_eV,electrons]": [[12.4, 22.6, 2, "moved to the ionisation energy"], [15.8, 19.5, 4], [16.8, 82.7, 10], [17.0, 81.9, 2], [17.8, 76.3, 6], [18.2, 78.5, 6], [24.8, 10.3, 2], [39.9, 89.2, 6], [41.9, 105.8, 2], [45.3, 59.5, 6], [71.0, 27.8, 2], [714.7, 1013.4, 8]], "BEB_cross_section_Å²": {"12 eV": 0.0386, "15 eV": 0.372, "20 eV": 1.9, "30 eV": 5.44, "50 eV": 8.95, "70 eV": 10.3, "100 eV": 10.8, "200 eV": 9.54, "500 eV": 6.13, "1000 eV": 3.86}, "its_peak": {"eV": 101, "Å²": 10.8}, "BEB_rate_coefficient_for_Maxwellian_electrons_m³_per_s": {"kT = 2 eV": {"value": 6.2e-17, "with_the_methods'_highest_and_lowest_ionisation_energies": [6e-17, 8e-17]}, "kT = 3 eV": {"value": 7.5e-16, "with_the_methods'_highest_and_lowest_ionisation_energies": [7.4e-16, 8.7e-16]}, "kT = 5 eV": {"value": 7.2e-15, "with_the_methods'_highest_and_lowest_ionisation_energies": [7.1e-15, 7.7e-15]}, "kT = 10 eV": {"value": 5.1e-14, "with_the_methods'_highest_and_lowest_ionisation_energies": [5.1e-14, 5.3e-14]}}, "on_G₀W₀'s_levels": {"G₀W₀_levels_[binding_eV,kinetic_eV,electrons,make-up]": [[11.8, 29.5, 2, "61% P 3p"], [14.5, 84.6, 8, "97% F 2p"], [14.7, 83.4, 4, "96% F 2p"], [15.1, 31.9, 4, "39% H 1s, 34% P 3p"], [15.3, 78.9, 2, "88% F 2p"], [15.6, 60.9, 4, "65% F 2p"], [15.8, 77.2, 6, "83% F 2p"], [22.4, 10.3, 2, "58% P 3s, 37% H 1s"], [34.9, 102.5, 6, "78% F 2s"], [35.9, 107.1, 2, "89% F 2s"], [40.0, 47.2, 6, "82% Zr 4p"], [62.3, 27.8, 2, "97% Zr 4s", "DFT's"], [673.2, 1012.9, 8, "100% F 1s", "DFT's"]], "BEB_cross_section_Å²": {"12 eV": 0.0155, "15 eV": 0.376, "20 eV": 2.86, "30 eV": 6.9, "50 eV": 10.8, "70 eV": 12.3, "100 eV": 12.8, "200 eV": 11.2, "500 eV": 7.09, "1000 eV": 4.44}, "its_peak": {"eV": 98, "Å²": 12.8}, "BEB_rate_coefficient_for_Maxwellian_electrons_m³_per_s": {"kT = 2 eV": 7.9e-17, "kT = 3 eV": 1e-15, "kT = 5 eV": 9.7e-15, "kT = 10 eV": 6.6e-14}, "agreement": "Its first level, at 11.82 eV, is 2% above ωB97M-V's vertical ionisation energy. Its peak is 18% above that on Hartree–Fock's levels, and its rate at kT = 3 eV is 37% above theirs."}, "in_ωB97M-V": {"dipole_moment_D": 4.31, "mean_polarisability_Å³": 9.52}, "atoms_in_ωB97X-D3(BJ)_Å": "Zr 0.000 0.000 0.000; F 1.168 -1.336 -0.728; F -0.343 1.517 -1.124; F -1.685 -0.896 -0.040; F 0.196 0.362 1.874; P 2.558 1.359 0.076; H 2.617 2.671 0.578; H 3.602 0.801 0.836; H 3.263 1.564 -1.123", "run_times": ["ωB97X-D3(BJ) relaxations of a neutral species, with its vibrations, and its single points in four functionals and with spin–orbit coupling, and its ions at that structure, its Hartree–Fock orbitals and its dipole in small fields, in PySCF (9 atoms): 549 s on 8 vCPUs (AMD EPYC).", "ωB97X-D3(BJ) single points of a neutral and its cation, with the neutral's Hartree–Fock orbitals and G0W0 levels, in PySCF (9 atoms): 141 s on 4 vCPUs (Intel Xeon)."]}